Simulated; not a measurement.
{"fragment": "CHCHCCHCH", "formula": "C5H4", "face": "NiSi₂(111)", "about": "Part of a network of reactions for the thermal atomic layer deposition of NiSi2 on itself. The slab was cut from the crystal at rev-vdW-DF2's lattice (a = 5.437 Å), and is 10.9 Å thick, with its lowest 50% of atoms held and Si outermost. In rev-vdW-DF2 it had the lowest surface energy of 18 endings of 9 low-index faces that aren't polar, each in its smallest cell, at chemical potentials midway between those of the film's equilibria with its two neighbouring solids. In rev-vdW-DF2's tests of this slab with Cl, CO and an adatom, a finer k-mesh than the energies' moved an energy of adsorption by up to 0.02 eV (2.5%), a wider cell (where the site was the same) by 0.009 eV (1.1%), and more held layers by 0.01 eV (1.2%), where the percentages are of those energies' mean size.", "method": "Plane-wave PAW DFT. rev-vdW-DF2 made the structures and vibrations, from starts that learned potentials proposed, and r²SCAN+rVV10, optB88-vdW and RPBE are single points on those structures. optB88-vdW is close kin to rev-vdW-DF2, so their agreement shows little, and RPBE has no dispersion, so it binds large fragments too weakly. A star marks what is adsorbed. Each fragment is alone in its cell on a clean face, where a film that grows is crowded and rough. Energies are electronic, with no zero-point energy unless they say so. The slab is Ni36Si72, with its lowest 54 atoms held, in a cell of 1.15 nm² by 27.5 Å, with a dipole correction. Its k-mesh is 2×2 shifted for structures and 3×3 shifted for energies, which are extrapolated from a Gaussian smearing of 0.2 eV. Each energy had a search for lower electronic states. rev-vdW-DF2's also tested for a magnet, and the other methods have spin only where it found one. Free molecules and solids were relaxed in rev-vdW-DF2 too, in cells and meshes of their own, and each method has one cutoff for them and the slab. Atoms count as bonded within 1.22 times the sum of their covalent radii plus 0.1 Å, and hollows of different stacking aren't told apart. Wavenumbers are with the slab held still, so by the reduced mass the stretch of a bond to one of its atoms is too low, by up to about half where that atom is much the lighter.", "search": "The learned potential PET-MAD relaxed 112 starts, which were made by docking it at random sites. It then tried 96 changes to the lowest. Another learned potential relaxed 144 more starts. DFT relaxed 4 of the proposed structures.", "known_errors": ["Against 9 binding energies of H, O and small molecules on Ru, Rh and Ir, derived from measurements, the mean absolute error was 0.33 eV (29% of the mean size) in rev-vdW-DF2, 0.49 (43%) in r²SCAN+rVV10, 0.33 (29%) in optB88-vdW and 0.29 (25%) in RPBE. In rev-vdW-DF2, all of them were too strong. RPBE's error is mostly that of NH₃ and two alkanes, which it binds too weakly or not at all. In rev-vdW-DF2, 7 differences between them of over 0.2 eV (0.61 on average) were 25% off, and 100% had the right sign. So rev-vdW-DF2 missed our pass mark (0.2 eV and 25%, with differences under 50% off and 85% right in sign). Trends between faces are barely tested. No measured case had a halogen, a precursor or a large ligand, or was on Mo or a compound.", "A random 75 early fragments were searched again, about three times as hard and from another seed. In rev-vdW-DF2 that found a state over 0.1 eV lower (3% of a mean formation energy) in 6 of them, by at most 0.8 eV. The larger ones among them had had about 50 to 65 starts on PET-MAD, where later ones have 112."], "first_starts_that_became_something_else_on_PET-MAD": {"cyclo[C(CHCH)CHCH]*": 7, "cyclo[CCHCHCHCH]*": 3, "cyclo[CCH(CH)CHCH]*": 1, "CHCHCCCH* + H*": 1}, "formation_energy_eV": {"reaction": "5 CH4(g) → CHCHCCHCH* + 8 H2(g)", "rev-vdW-DF2": 5.75, "r²SCAN+rVV10": 6.28, "optB88-vdW": 5.66, "RPBE": 7.2, "range": "1.54 eV, 25% of their mean size (0.62 eV without RPBE)", "signs": "agree"}, "in_rev-vdW-DF2": {"bonded": "C to 1 Si (×2); C to 1 Ni and 1 Si", "bonds_to_the_slab_Å": {"C1–Si(s)": [1.86], "C5–Si(s)": [1.9], "C5–Ni(s)": [2.1], "C8–Si(s)": [1.86]}, "own_bonds_Å": {"C1–H2": 1.09, "C1–C3": 1.35, "C3–H4": 1.1, "C3–C5": 1.49, "C5–C6": 1.49, "C6–H7": 1.1, "C6–C8": 1.35, "C8–H9": 1.09}, "bader_charge_e": -2.11, "bader_charges_e": {"C1": -0.71, "H2": 0.04, "C3": -0.02, "H4": 0.03, "C5": -0.78, "C6": -0.02, "H7": 0.03, "C8": -0.72, "H9": 0.04}, "work_function_eV": {"clean": 4.74, "with_it": 4.37}, "d_band_centre_of_the_bonded_atoms_when_clean_eV": -2.67, "largest_move_of_a_slab_atom_Å": 0.12, "poses_and_their_eV_above_it_on_the_structures_mesh": [["C to 1 Si (×2); C to 1 Ni and 1 Si", 0.0], ["C to 1 Si (×2); C to 1 Ni and 1 Si", 0.3], ["C to 1 Si (×2); C to 1 Ni and 1 Si", 0.32], ["C to 1 Si (×2); C to 1 Ni and 1 Si (×2)", 0.51]], "structure_Å": "C1 0.00 0.00 1.74; H2 -0.86 -0.24 2.38; C3 0.92 0.91 2.10; H4 0.86 1.42 3.08; C5 2.13 1.21 1.29; C6 3.34 0.91 2.10; H7 3.40 1.42 3.08; C8 4.26 0.01 1.74; H9 5.12 -0.23 2.38; Si(s) 0.17 -0.62 -0.01; Ni(s) 2.14 0.45 -0.67; Si(s) 2.14 2.70 0.11; Si(s) 4.11 -0.62 -0.01"}, "run_times": ["a search for a fragment's poses with the learned potential PET-MAD (117 atoms): 1,063 s on 16 vCPUs (AMD EPYC).", "relaxations with a learned potential, and not DFT (117 atoms): 26 s on one shared H100.", "rev-vdW-DF2 relaxation of a slab, 5 runs (108 to 117 atoms): 33 to 130 s each on 16 vCPUs (AMD EPYC).", "rev-vdW-DF2 single point on a slab, with a search for lower electronic states, 3 runs (108 to 117 atoms): 26 to 305 s each on 16 vCPUs (AMD EPYC).", "r²SCAN+rVV10 single point on a slab, with a search for lower electronic states, 2 runs (108 to 117 atoms): 128 to 230 s each on 16 vCPUs (AMD EPYC).", "optB88-vdW single point on a slab, with a search for lower electronic states, 2 runs (108 to 117 atoms): 47 to 81 s each on 16 vCPUs (AMD EPYC).", "RPBE single point on a slab, with a search for lower electronic states, 2 runs (108 to 117 atoms): 40 to 45 s each on 16 vCPUs (AMD EPYC).", "rev-vdW-DF2 force constants of an adsorbate by finite differences in the DFT code, 2 runs (117 atoms): 462 to 623 s each on 16 vCPUs (AMD EPYC)."]}